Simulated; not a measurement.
{"title": "Selective deposition: Co(iPr-amd)₂ [bis(N,N'-diisopropylacetamidinato)cobalt] on a layer of the inhibitor aniline on bare Ru(0001)", "layer": {"each_molecule_binds_by": "aniline → C₆H₆N* + ½ H₂", "molecules_in_the_full_cell": 3, "molecules_per_nm2": 1.9, "note": "The layer is taken as given here, whether or not it would form and last at a process's temperature."}, "notation": "A star marks what is bound to the surface, and an inhibitor's group is written as its formula in square brackets.", "series": [{"series": "Selective deposition: Co(iPr-amd)₂ [bis(N,N'-diisopropylacetamidinato)cobalt] on a layer of aniline on each surface", "what_changes": "the surface"}, {"series": "Selective deposition: each precursor on a layer of aniline on bare Ru(0001)", "what_changes": "the precursor"}, {"series": "Selective deposition: Co(iPr-amd)₂ [bis(N,N'-diisopropylacetamidinato)cobalt] on a layer of each inhibitor on bare Ru(0001)", "what_changes": "the inhibitor"}], "method": {"slab": "The slab was cut from the bulk crystal, with 4 atomic layers. The lowest 2 are held at the bulk's places. Its pattern was then repeated in a wider cell. Learned potentials proposed the layer's packing. For this record DFT relaxed all but the 50 held atoms of the slab's 139 (Ru₁₀₀C₁₈H₁₈N₃), in a periodic cell of 13.49 by 13.49 Å at 120° (1.57 nm²) that is 27.5 Å high. Those atoms and that height are the full layer's.", "dft": "Plane-wave PAW DFT, with a cutoff of 510 eV (around which the plane waves fade out), a 2×2 mesh of k-points shifted from Γ by 0.5 and 0.5 of a step, Gaussian smearing of 0.2 eV and a dipole correction. Each gas is one molecule in a box, at the same cutoff. Structures were converged on r²SCAN+rVV10's own forces, to 0.05 eV/Å, or at worst 0.1, unless a doubt says otherwise, by our optimiser, in which a learned potential only chooses the next point. Each energy is then a single point with a search for lower electronic states, magnetic ones included. The values in optB88-vdW and rev-vdW-DF2 are such single points on r²SCAN+rVV10's structures, and not those methods' own minima or saddles.", "search": "The structures were proposed by the potential PET-MAD (PET-MAD-S 1.6, learned from r²SCAN without spin), with D3(BJ) added. For binding, the whole precursor was dropped on the layer from up to 30 starts, and the lowest were briefly annealed with the layer. A reaction's own start counts as bound too, unless the potential's way in to it has a hump that would hinder it. A lower start behind such a hump is noted, or listed as a reaction if it binds by over 1.8 eV. Each search's energies count from the lowest, in DFT, of a few forms of the layer alone, among them any lower one that it had itself made. These reactions were searched, unless a note says otherwise: the sort that is fastest on the clean face and up to two others, at the roomiest places that the layer leaves, and the likeliest of a few sorts of attack on the inhibitor. For each, the precursor was lowered into the layer from up to 30 starts, held with its bonds half made, and annealed. The lowest structures were climbed to saddles, or scanned along those bonds. Where the top was low, the precursor was also drawn back out by stages, to look for a higher point on its way in. DFT then converged the best path's top and its products, but didn't follow the path between them. A saddle has a negative curvature in DFT along the reacting bonds, and may have soft unstable motions besides. Where none was reached, the top is a structure that springs held, without the springs' energy, which can lie above or below the true saddle. Where the way in has a top too, the values are for the one whose free energy at 500 K is estimated to be higher, and each rate takes whichever is higher by its own method and temperature. A second learned potential also annealed some of the best structures, and its structure is used where DFT found that clearly lower. A lower pose or path, or another reaction altogether, may exist.", "states": "All of these are r²SCAN+rVV10's, unless a key names another method. An atom's number is its place in the cell, and a bonded neighbour is any atom within about 1.3 times the sum of the covalent radii, which at a saddle can be a mere contact. Energies count from the surface before the step, with any arriving gas far away. Atoms' moments are Hirshfeld's. The dipole is the whole cell's, and is positive where its positive end is on top. The room above a site is the mean distance to the inhibitors' nearest heavy atom from points 1.5, 3 and 4.5 Å above it, each counted up to 6 Å. Positions are those of the precursor and the atoms that hold it, with the vacuum along +z.", "rates": "Rates are by transition-state theory, from each named method's energies on r²SCAN+rVV10's structures, with a value for each temperature. The spread is the range of the methods' logarithms. rev-vdW-DF2 and optB88-vdW are close kin, so their agreement shows little. Gases are ideal, with their translation, rigid rotation, symmetry number and spin. Estimated vibrations come from a rule of ours, which turns a gas's rigid motions into soft vibrations and is fitted to calculated ones, so their prefactors are only typical ones. On 919 calculated states, most of them outside that fit, it misses the free energy's thermal part by 12% on average (about 13-fold in a rate at 280 °C), and by far more with bulky ligands, so it's shifted to match a like calculated state where there is one. For a bulky precursor that is bonded or reacting on an insulator's layer, that shift instead comes from fits of ours to how tightly its structure is held, made on about 4,000 calculated states. With each face left out in turn, they miss those states' thermal part by 5% on average (about threefold in a rate at 250 °C). They're less sure in the most crowded states, and at a top that is no saddle. On a conductor's layer the same fits are used, and are less sure, since they were made on insulators. They're corrected there by half of their mean miss on the clean face, for that precursor or else for others. Every site is taken to cover 0.2 nm², to match the calculated one, to ignore its neighbours and to trap each molecule that strikes it while it's empty. Desorption follows from that by detailed balance. “At once” marks a constant over kT/h, about 10¹³ s⁻¹, where this theory fails and no spread is given. A reaction's rate is how fast an unreacted site is converted for good, if that were its only reaction. A product can fall back until its by-product leaves, or until a further step uses it up, which is assumed to take a second. Only the time that a site spends unreacted is counted, so a rate can exceed that step's. An H atom that splits off an arriving molecule on a metal is assumed not to return. The rate includes the wait for a molecule, so it can't exceed the collisions, and methods that all reach that limit may still differ on the barrier. Tunnelling, other conformers and a weakly bound molecule's free gliding are left out, so the spread isn't the whole error. These are single steps on an ideal face, and not rates of growth."}, "known_errors": ["This method's transition states missed our check against measurements: r²SCAN+rVV10 put 18 of 19, mostly of small molecules on silicon and metals, lower against the gas than experiments do, and was off by 0.38 eV on average (76% of their mean size, or 3.7 decades in a rate at 250 °C), and rev-vdW-DF2 by 0.30 eV (59%). A second check judged r²SCAN+rVV10's mean errors by pass marks that we fixed beforehand. Its measurements are mostly of small molecules, and its desorptions mostly of weakly bound ones, near 200 K. The 55 free-energy barriers to desorption from metals were 22% off, mostly too high, which passes, but is no better than guessing one value for all (rev-vdW-DF2 was 30% off, mostly too low, and misses). Without Au and Ag r²SCAN+rVV10's error is 32%, which would miss. The 31 on bare oxides and graphite were 18% off, which passes (rev-vdW-DF2 was 29% off, and misses). The 20 prefactors of desorption were 1.5 decades off, mostly too high, which only just passes, but is no better than guessing one value for all. The 16 free-energy barriers to a first reaction on metals were 26% off, mostly too low, which misses (rev-vdW-DF2 was 26% off, mostly too low, and misses). The 14 free-energy barriers to a layer's decomposition on metals were 51% off, mostly too high, which misses, and is no better than guessing one value for all (rev-vdW-DF2 was 50% off, and misses). The worst was four times too high, in a perfect layer that left its fragments no free site, and 3 more layers gave no value. The 10 chances that a precursor reacts at a collision were 4.2 decades off, too high in 8, which misses, and is no better than guessing one value for all (rev-vdW-DF2 was 4.0 decades off, too high in 8, and misses). About half of those references are our estimates from the dose that saturates a face, whereas the calculation is for its best site. The 12 chances that H₂ or CH₄ reacts at a collision with a metal were 1.6 decades off, too high in 12, which passes (rev-vdW-DF2 was 1.0 decades off, too high in 10, and passes). The 43 full layers' densities were 27% off, which misses. On metals the outcome was right for 42 of 43 molecules that react on heating, and 18 of 27 that leave whole, which misses. Another 5 of its slowest cases hadn't ended. No rate was checked for a precursor of Mo, Ru or Hf, on a native oxide, or for any precursor on a layer.", "The layer is one packing in a small periodic cell, on an ideal slab, and a missing molecule repeats in every cell. A real layer has a range of gaps, and boundaries and dirt, and can spread aside to make room. A co-reactant can also change it, as by hydrolysing a silane's remaining ligands. So these numbers don't say whether a real film grows. No barrier in a layer has been checked against a measurement.", "Forty cases on layers were searched again, from another seed and with twice the effort. In r²SCAN+rVV10, 76 bound states moved by 0.06 eV on average (5% of the binding), and three were lower by 0.2 to 0.9 eV. 126 reactions' tops moved by 0.15 eV (13% of their mean distance from the gas's level): 12 were lower by 0.2 to 1.3 eV, and 14 higher by 0.2 to 1.0. So the fastest rate at 250 °C moved over a hundredfold on 17 of 75 faces. Both searches share their potentials and their rules for sites, and can miss the same path.", "Outside the rates, energies are electronic ones, extrapolated to no smearing, with no zero-point, thermal or entropy terms and no spin–orbit coupling. They hold for this slab and coverage, and the slab's size wasn't varied for this case.", "These are calculated steps on ideal slabs, and no forecast of whether or where a film grows, even where the methods agree. A rule that we built on such steps called 22 of 50 published cases of selective deposition rightly (44%), where always saying “no selectivity” gets 25."], "on_the_full_layer": {"the_layer_alone": {"room_above_the_roomiest_site_Å": 3.2, "work_function_eV": 3.72, "dipole_e_Å": 1.22}, "binding": {"value": {"quantity": "adsorption energy of the whole precursor, which is negative where it binds", "eV": {"r²SCAN+rVV10": -1.09, "optB88-vdW": -1.27, "rev-vdW-DF2": -0.83}, "agreement": "The slab's 3 methods with dispersion agree on the sign, and span 0.44 eV, or 40% of r²SCAN+rVV10's value."}, "held_by": "hydrogen bonding of its N to an inhibitor's H", "shortest_distances_Å": {"its N to an inhibitor's H": 2.39}, "height_of_its_Co_above_the_undisturbed_layer's_highest_heavy_atom_Å": 3.4, "bader_charge_of_the_bound_molecule_e": -0.03}, "reactions": [{"sort": "scission of one of its C–H bonds", "equation": "Co(iPr-amd)₂ → C₁₆H₃₃CoN₄* + H*, by C–H scission"}, {"sort": "scission of its Co–iPr-amd bond", "equation": "Co(iPr-amd)₂ → Co(iPr-amd)* + iPr-amd*"}, {"sort": "an attack at the inhibitor's own N–H", "equation": "[C₆H₅N]H* + Co(iPr-amd)₂ → [C₆H₅N]Co(iPr-amd)* + HiPr-amd"}], "rates": {"celsius": [150, 250, 350], "gas_pressure_Pa": 10, "log10_collisions_with_a_site_per_second": [4.1, 4.1, 4.1], "the_whole_molecule": {"vibrations": "estimated", "entropy_of_adsorption_J_per_mol_K_at_250_C_and_1_bar": -242, "desorption": {"log10_prefactor_per_second_at_250_C": 20.5, "arrhenius_activation_energy_eV_at_250_C": {"r²SCAN+rVV10": 0.98, "optB88-vdW": 1.15}, "log10_rate_constant_per_second": {"r²SCAN+rVV10": [8.9, 11.1, 12.6], "rev-vdW-DF2": [12.0, "at once", "at once"], "optB88-vdW": [6.8, 9.4, 11.2], "spread": [5.2, null, null]}}, "log10_share_of_sites_taken_if_it_did_not_react": {"r²SCAN+rVV10": [-4.7, -7.0, -8.6], "rev-vdW-DF2": [-7.9, -9.6, -10.7], "optB88-vdW": [-2.6, -5.3, -7.1], "spread": [5.3, 4.3, 3.6]}}, "reactions": [{"equation": "Co(iPr-amd)₂ → C₁₆H₃₃CoN₄* + H*, by C–H scission"}, {"equation": "Co(iPr-amd)₂ → Co(iPr-amd)* + iPr-amd*"}, {"equation": "[C₆H₅N]H* + Co(iPr-amd)₂ → [C₆H₅N]Co(iPr-amd)* + HiPr-amd, where the inhibitor's group is in square brackets", "vibrations": "estimated", "over_its_transition_state_from_the_bound_molecule": {"log10_prefactor_per_second_at_250_C": 10.0, "arrhenius_activation_energy_eV_at_250_C": {"r²SCAN+rVV10": 0.2, "rev-vdW-DF2": 0.22, "optB88-vdW": 0.24}, "log10_rate_constant_per_second": {"r²SCAN+rVV10": [7.7, 8.1, 8.4], "rev-vdW-DF2": [7.4, 7.9, 8.3], "optB88-vdW": [7.2, 7.8, 8.1], "spread": [0.5, 0.3, 0.3]}}, "log10_reverse_rate_constant_per_second": {"r²SCAN+rVV10": ["at once", "at once", "at once"], "rev-vdW-DF2": [11.5, 11.6, 11.8], "optB88-vdW": [11.1, 11.4, 11.5]}, "log10_chance_that_a_colliding_molecule_reacts_before_it_leaves": {"r²SCAN+rVV10": [-1.9, -3.4, -4.3], "rev-vdW-DF2": [-4.6, -5.7, -6.5], "optB88-vdW": [-0.1, -1.7, -3.1], "spread": [4.5, 4.0, 3.4]}, "log10_rate_per_site_per_second_if_it_were_the_only_reaction": {"r²SCAN+rVV10": [2.3, 0.7, -0.3], "rev-vdW-DF2": [-0.4, -1.6, -2.4], "optB88-vdW": [4.0, 2.4, 1.0], "spread": [4.4, 4.0, 3.4]}}]}}, "on_the_layer_with_one_molecule_missing": {"the_layer_alone": {"room_above_the_roomiest_site_Å": 4.9, "work_function_eV": 4.07, "dipole_e_Å": 0.94}, "binding": {"doubts": ["Some of these results are doubtful; see the notes after them."], "value": {"quantity": "adsorption energy of the whole precursor, which is negative where it binds", "eV": {"r²SCAN+rVV10": -2.66, "optB88-vdW": -2.64, "rev-vdW-DF2": -2.38}, "agreement": "The slab's 3 methods with dispersion agree on the sign, and span 0.28 eV, or 11% of r²SCAN+rVV10's value."}, "held_by": "bonding of its Co to the face's Ru and bonding of its N to the face's Ru", "shortest_distances_Å": {"its Co to the face's Ru": 2.54, "its N to the face's Ru": 2.17}, "height_of_its_Co_above_the_undisturbed_layer's_highest_heavy_atom_Å": 0.0, "bader_charge_of_the_bound_molecule_e": -0.31, "notes_on_the_results": {"doubts": ["The bound precursor comes within 2.8 Å of its periodic image, so its energy includes that contact."]}}, "reactions": [{"sort": "scission of one of its C–H bonds", "equation": "Co(iPr-amd)₂ → C₁₆H₃₃CoN₄* + H*, by C–H scission", "outcome": "DFT converged a saddle. On the way in between the inhibitors, the potential found no hump that lay above both its own top of the reaction and a level 1.1 eV under the gas.", "doubts": ["Some of these results are doubtful; see the notes after them."], "values": [{"quantity": "energy of the saddle, from the layer and the gas apart", "eV": {"r²SCAN+rVV10": -1.7, "optB88-vdW": -1.54, "rev-vdW-DF2": -1.4}, "agreement": "The slab's 3 methods with dispersion agree on the sign, and span 0.30 eV, or 18% of r²SCAN+rVV10's value."}, {"quantity": "barrier, from the bound precursor to the saddle", "eV": {"r²SCAN+rVV10": 0.96, "optB88-vdW": 1.11, "rev-vdW-DF2": 0.98}, "agreement": "The slab's 3 methods with dispersion span 0.15 eV, or 16% of r²SCAN+rVV10's value."}, {"quantity": "that top less the same reaction's on the clean face, each from its own reactants apart, in its own cell and at its own best site, which needn't be the same one", "eV": {"r²SCAN+rVV10": 2.18, "optB88-vdW": 1.71, "rev-vdW-DF2": 2.12}, "agreement": "The slab's 3 methods with dispersion agree on the sign, and span 0.47 eV, or 22% of r²SCAN+rVV10's value."}, {"quantity": "reaction energy with all the products on the surface, from the layer and the gas apart", "eV": {"r²SCAN+rVV10": -2.64, "optB88-vdW": -2.39, "rev-vdW-DF2": -2.26}, "agreement": "The slab's 3 methods with dispersion agree on the sign, and span 0.38 eV, or 14% of r²SCAN+rVV10's value."}], "states": [{"state": "the reaction's top", "energy_eV": -1.7, "lengths_Å": {"C163–H178": 1.47, "H178–Ru77": 1.66, "C163–Ru77": 2.23}, "height_of_its_Co_above_the_undisturbed_layer's_highest_heavy_atom_Å": -0.1, "bonded_neighbours_Å": {"Ru77": "H178 1.66, C163 2.23, 9 Ru at 2.60 to 2.74", "H178": "Ru77 1.66"}, "bader_charges_e": {"Ru77": 0.06, "C163": -0.15, "H178": 0.01}, "moments_muB": {"cell": 2.84, "Ru77": 0.02, "C163": 0.0, "H178": 0.0}, "work_function_eV": 2.93, "dipole_e_Å": 1.91}, {"state": "the products on the surface", "energy_eV": -2.64, "lengths_Å": {"C163–H178": 2.66, "H178–Ru77": 1.87, "C163–Ru77": 2.13}, "height_of_its_Co_above_the_undisturbed_layer's_highest_heavy_atom_Å": -0.1, "bonded_neighbours_Å": {"Ru77": "H178 1.87, C163 2.13, 9 Ru at 2.58 to 2.77", "C163": "H177 1.10, H176 1.12, C162 1.53, Ru77 2.13", "H178": "Ru81 1.85, Ru82 1.86, Ru77 1.87"}, "bader_charges_e": {"Ru77": 0.2, "C163": -0.19, "H178": -0.27}, "moments_muB": {"cell": 2.9, "Ru77": 0.03, "C163": 0.0, "H178": 0.0}, "work_function_eV": 2.99, "dipole_e_Å": 1.85}], "positions_Å": {"the reaction's top": "Ru76 12.18 0.78 12.45; Ru77 9.44 0.77 12.35; Ru81 10.79 3.13 12.35; Ru85 13.53 3.11 12.31; Ru90 12.14 5.45 12.49; Co127 12.24 2.73 14.43; C128 10.50 3.32 17.95; C129 10.22 3.10 16.46; C130 8.72 3.13 16.17; N131 11.07 3.87 15.52; C132 11.20 5.19 15.56; C133 10.36 5.99 16.53; N134 11.99 5.83 14.67; C135 12.96 6.82 15.19; C136 12.70 7.63 16.47; C137 14.28 6.12 15.42; H138 9.95 4.17 18.36; H139 10.17 2.43 18.50; H140 11.56 3.46 18.13; H141 10.55 2.07 16.25; H142 8.23 2.29 16.67; H143 8.52 3.03 15.10; H144 8.23 4.03 16.54; H145 10.76 6.00 17.55; H146 9.36 5.57 16.58; H147 10.26 7.02 16.19; H148 13.10 7.58 14.38; H149 13.56 8.29 16.60; H150 12.67 6.98 17.35; H151 11.81 8.26 16.47; H152 14.19 5.50 16.32; H153 15.09 6.84 15.58; H154 14.54 5.47 14.58; C155 15.67 3.00 15.94; C156 14.72 1.98 16.55; C157 14.24 2.44 17.92; N158 13.57 1.75 15.67; C159 13.01 0.57 15.57; C160 13.54 -0.65 16.26; N161 11.94 0.55 14.73; C162 10.84 -0.39 14.97; C163 9.54 0.24 14.52; C164 10.62 -0.89 16.41; H165 16.62 3.00 16.48; H166 15.23 3.99 16.00; H167 15.85 2.79 14.88; H168 15.27 1.04 16.68; H169 13.56 1.72 18.37; H170 13.72 3.39 17.82; H171 15.09 2.58 18.59; H172 13.21 -0.71 17.30; H173 14.63 -0.65 16.27; H174 13.23 -1.56 15.74; H175 11.00 -1.32 14.34; H176 8.81 -0.57 14.40; H177 9.15 0.88 15.31; H178 9.83 1.49 13.79; H179 10.69 -0.06 17.11; H180 11.31 -1.67 16.72; H181 9.61 -1.31 16.47"}, "notes_on_the_results": {"doubts": ["Its saddle wasn't followed down to the reactants and the products."]}}], "not_searched": ["No further reaction was searched, since in the learned potential the precursor reacts freely with the face itself."], "rates": {"celsius": [150, 250, 350], "gas_pressure_Pa": 10, "log10_collisions_with_a_site_per_second": [4.1, 4.1, 4.1], "the_whole_molecule": {"vibrations": "estimated", "entropy_of_adsorption_J_per_mol_K_at_250_C_and_1_bar": -331, "desorption": {"log10_prefactor_per_second_at_250_C": 25.2, "arrhenius_activation_energy_eV_at_250_C": {"r²SCAN+rVV10": 2.63, "rev-vdW-DF2": 2.34, "optB88-vdW": 2.61}, "log10_rate_constant_per_second": {"r²SCAN+rVV10": [-6.1, -0.1, 3.9], "rev-vdW-DF2": [-2.8, 2.6, 6.2], "optB88-vdW": [-5.9, 0.1, 4.1], "spread": [3.3, 2.7, 2.3]}}, "log10_share_of_sites_taken_if_it_did_not_react": {"r²SCAN+rVV10": [0.0, 0.0, -0.2], "rev-vdW-DF2": [0.0, 0.0, -2.2], "optB88-vdW": [0.0, 0.0, -0.3], "spread": [0.0, 0.0, 2.0]}}, "reactions": [{"equation": "Co(iPr-amd)₂ → C₁₆H₃₃CoN₄* + H*, by C–H scission", "note": "By r²SCAN+rVV10 at 150 °C its H could return within a second, so its rate holds only if that H is carried off.", "vibrations": "estimated", "over_its_transition_state_from_the_bound_molecule": {"log10_prefactor_per_second_at_250_C": 12.2, "arrhenius_activation_energy_eV_at_250_C": {"r²SCAN+rVV10": 0.84, "rev-vdW-DF2": 0.86, "optB88-vdW": 0.98}, "log10_rate_constant_per_second": {"r²SCAN+rVV10": [2.2, 4.1, 5.4], "rev-vdW-DF2": [2.0, 3.9, 5.3], "optB88-vdW": [0.5, 2.7, 4.2], "spread": [1.7, 1.4, 1.2]}}, "log10_reverse_rate_constant_per_second": {"r²SCAN+rVV10": [1.6, 3.7, 5.1], "rev-vdW-DF2": [2.6, 4.5, 5.8], "optB88-vdW": [2.6, 4.5, 5.8], "spread": [1.0, 0.8, 0.7]}, "log10_chance_that_a_colliding_molecule_reacts_before_it_leaves": {"r²SCAN+rVV10": [0.0, 0.0, 0.0], "rev-vdW-DF2": [0.0, 0.0, -1.0], "optB88-vdW": [0.0, 0.0, -0.2], "spread": [0.0, 0.0, 1.0]}, "log10_rate_per_site_per_second": {"r²SCAN+rVV10": [2.2, 3.8, 4.0], "rev-vdW-DF2": [2.0, 3.7, 3.0], "optB88-vdW": [0.5, 2.7, 3.7], "spread": [1.7, 1.1, 1.0]}}]}}, "run_times": ["annealing of the layer with the learned potential PET-MAD and D3(BJ), 2 runs (126 to 139 atoms): 431 to 497 s each on 16 vCPUs (AMD EPYC).", "search for the precursor's poses on the layer with the learned potential PET-MAD and D3(BJ), 2 runs (181 to 194 atoms): 1,369 to 1,522 s each on 16 vCPUs (AMD EPYC 9755).", "search for the precursor's reaction in the layer with the learned potential PET-MAD and D3(BJ), 4 runs (181 to 194 atoms): 3,493 to 5,589 s each on 16 vCPUs (AMD EPYC 9755).", "r²SCAN+rVV10 relaxation of a molecule in the DFT code, with the learned potential PET-MAD choosing the steps, 2 runs (55 atoms): 694 to 946 s each on 16 vCPUs (AMD EPYC, Intel Xeon).", "r²SCAN+rVV10 single point of a molecule in the DFT code, with a search for lower electronic states (55 atoms): 160 s on 16 vCPUs (Intel Xeon).", "r²SCAN+rVV10 relaxation, with the learned potential PET-MAD choosing the steps, 10 runs (166 to 194 atoms): 919 to 3,235 s each on 32 vCPUs (AMD EPYC, Intel Xeon).", "anneals by molecular dynamics, and relaxations with a learned potential, and not DFT, 7 runs (181 to 194 atoms): 55 to 156 s each on one shared H100.", "r²SCAN+rVV10 relaxation, with the learned potential PET-MAD choosing the steps, 6 runs (126 to 139 atoms): 83 to 779 s each on 16 vCPUs (AMD EPYC, Intel Xeon).", "r²SCAN+rVV10 single point, with a search for lower electronic states, 2 runs (126 to 139 atoms): 2,257 to 3,446 s each on 16 vCPUs (AMD EPYC, Intel Xeon).", "r²SCAN+rVV10 single point, with a search for lower electronic states, 10 runs (166 to 194 atoms): 511 to 1,052 s each on 32 vCPUs (AMD EPYC, Intel Xeon).", "r²SCAN+rVV10 search for a saddle in the DFT code, with the learned potential PET-MAD choosing the steps, 6 runs (181 to 194 atoms): 1,034 to 7,623 s each on 32 vCPUs (AMD EPYC).", "r²SCAN+rVV10 held relaxation, with the learned potential PET-MAD choosing the steps (194 atoms): 875 s on 32 vCPUs (AMD EPYC).", "r²SCAN+rVV10 relaxation of a molecule in the DFT code, with the learned potential PET-MAD choosing the steps (28 atoms): 98 s on 8 vCPUs (Intel Xeon).", "r²SCAN+rVV10 single point of a molecule in the DFT code, with a search for lower electronic states (28 atoms): 76 s on 8 vCPUs (Intel Xeon).", "rev-vdW-DF2 single point, with a search for lower electronic states, 2 runs (126 to 139 atoms): 1,037 to 1,065 s each on 16 vCPUs (AMD EPYC).", "optB88-vdW single point, with a search for lower electronic states, 2 runs (126 to 139 atoms): 780 to 859 s each on 16 vCPUs (AMD EPYC).", "rev-vdW-DF2 single point of a molecule in the DFT code, with a search for lower electronic states (55 atoms): 55 s on 16 vCPUs (AMD EPYC).", "optB88-vdW single point of a molecule in the DFT code, with a search for lower electronic states (55 atoms): 94 s on 16 vCPUs (Intel Xeon).", "rev-vdW-DF2 single point, with a search for lower electronic states, 10 runs (166 to 194 atoms): 260 to 963 s each on 32 vCPUs (AMD EPYC, Intel Xeon).", "optB88-vdW single point, with a search for lower electronic states, 10 runs (166 to 194 atoms): 291 to 991 s each on 32 vCPUs (AMD EPYC, Intel Xeon).", "rev-vdW-DF2 single point of a molecule in the DFT code, with a search for lower electronic states (28 atoms): 27 s on 8 vCPUs (AMD EPYC).", "optB88-vdW single point of a molecule in the DFT code, with a search for lower electronic states (28 atoms): 30 s on 8 vCPUs (AMD EPYC)."]}